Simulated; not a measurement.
{"formula": "Rb4CuGe2O7", "space_group": "P-1", "property": "electric field gradients and quadrupole couplings", "method": {"name": "r²SCAN+U (U = 3 eV on Cu)", "program": "dft", "known_error": "In our tests on 74 crystals, none a known magnet or with a U, 83 quadrupole couplings lay typically 10% from the measured ones, but small ones can be far off, and in four salts with nearly degenerate d orbitals Fe's Mössbauer splittings were mostly 1.6 to 3 times too large."}, "notes": ["The gradients are for atoms at rest. Vzz is the tensor's principal value of largest size. A coupling is the size of eQVzz/h, for the isotope's tabulated quadrupole moment Q (Stone, IAEA, INDC(NDS)-0833, 2021). A site's number counts its element's sites in the structure's order.", "The gradients are those of the magnetic state, whose order, uneven filling of the orbitals or slight distortion can give a site a gradient or an asymmetry that the structure's symmetry forbids. Where it makes a site's atoms differ, the largest is given. An NQR line leaves out the hyperfine field of that order, which would split it.", "The remaining notes are on the crystal's structure and ground state.", "In our tests on ten oxides and oxychlorides of divalent Cu, the gap in r²SCAN with a U missed measured ones by 0.4 eV on average, and was from 1.0 too narrow to 0.4 too wide.", "r²SCAN+U can choose the wrong magnetic order, or give one to a crystal that really has none."], "caution": "Some of these results are doubtful; see the notes after them.", "structure": {"cell": {"a": 6.35, "b": 7.26, "c": 7.279, "alpha": 114.88, "beta": 107.02, "gamma": 99.11}, "sites": [["Rb", "2i", 0.1888, 0.7772, 0.4207], ["Rb", "2i", 0.4452, 0.7252, 0.9536], ["Cu", "1a", 0, 0, 0], ["Ge", "2i", 0.271, 0.2697, 0.4236], ["O", "1h", 0.5, 0.5, 0.5], ["O", "2i", -0.0031, 0.7405, 0.7505], ["O", "2i", 0.2864, 0.2612, 0.6589], ["O", "2i", 0.3025, 0.0456, 0.2181]], "relaxed_in": "r²SCAN+U (U = 3 eV on Cu)", "starting_structure": "a calculated one from the Open Quantum Materials Database"}, "values": {"sites": {"Rb1": {"Vzz_1e21_V_per_m2": 5.29, "asymmetry": 0.21, "isotope": "87Rb", "quadrupole_coupling_size_MHz": 17.1, "highest_NQR_line_MHz": 8.61}, "Rb2": {"Vzz_1e21_V_per_m2": 4.96, "asymmetry": 0.43, "isotope": "87Rb", "quadrupole_coupling_size_MHz": 16.0, "highest_NQR_line_MHz": 8.25}, "Cu": {"Vzz_1e21_V_per_m2": -5.79, "asymmetry": 0.22, "Vzz_axis": "at 90° to its shortest bond (to O)", "isotope": "63Cu", "quadrupole_coupling_size_MHz": 30.8, "highest_NQR_line_MHz": 15.5}, "Ge": {"Vzz_1e21_V_per_m2": -10.5, "asymmetry": 0.63, "isotope": "73Ge", "quadrupole_coupling_size_MHz": 49.8, "highest_NQR_line_MHz": 8.02}, "O1": {"Vzz_1e21_V_per_m2": 13.1, "asymmetry": 0.17, "isotope": "17O", "quadrupole_coupling_size_MHz": 8.11, "highest_NQR_line_MHz": 2.42}, "O2": {"Vzz_1e21_V_per_m2": -6.59, "asymmetry": 0.93, "isotope": "17O", "quadrupole_coupling_size_MHz": 4.08, "highest_NQR_line_MHz": 1.09}, "O3": {"Vzz_1e21_V_per_m2": 9.94, "asymmetry": 0.12, "isotope": "17O", "quadrupole_coupling_size_MHz": 6.15, "highest_NQR_line_MHz": 1.84}, "O4": {"Vzz_1e21_V_per_m2": -6.76, "asymmetry": 0.75, "isotope": "17O", "quadrupole_coupling_size_MHz": 4.18, "highest_NQR_line_MHz": 1.15}}}, "ground_state": {"method": "r²SCAN+U", "program": "dft", "energy_above_hull_meV_per_atom": 17, "magnetic_order": "antiferromagnetic"}, "notes_on_the_results": {"notes": ["By Löwdin's projections, Cu's d orbitals hold 9.33 electrons, and dxy + dx²−y² − (dxz + dyz)/2 − dz² is −0.56, with z along the axis of Vzz. These counts move charge from anions to cations, so they compare only between sites with like neighbours, and to about 0.03 electron. A positive imbalance makes Vzz more positive, but uneven p orbitals, which aren't counted, often outweigh it.", "Where the asymmetry is near 1, Vzz's sign and axis say little.", "The remaining notes are on the crystal's structure and ground state.", "The electrons with a U may settle in several states, and this is the lowest that a search found in this cell."]}, "run_times": {"this_property": ["r²SCAN+U single point with electric field gradients (28 atoms, 90 k-points, spin-polarised): 57 s on 16 vCPUs (Intel Xeon).", "r²SCAN+U single point (28 atoms, 90 k-points, spin-polarised): 98 s on 16 vCPUs (Intel Xeon).", "Together these used 41 vCPU-minutes."]}}